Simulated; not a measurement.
{"formula": "Fe2VSe4", "space_group": "Cm", "property": "band gap", "method": {"name": "HSE06, without phonons or spin–orbit coupling", "program": "dft", "known_error": "In our tests on 44 magnetic insulators of 3d metals, HSE06 missed the measured gap, mostly an edge of absorption, by 0.7 eV on average, and was usually too wide."}, "notes": ["Whether the gap is direct is judged in the zone of the magnetic cell, which is twice as large as the crystal's primitive cell and folds its bands.", "HSE06 can open a false gap in a magnetic chalcogenide, pnictide or intermetallic compound of V, Cr, Fe, Co or Ni that is really a metal, or make a real gap far too wide: in one of our tests three times the measured one.", "The remaining notes are on the crystal's structure and ground state.", "r²SCAN's large moments can open a gap in a chalcogenide or pnictide of Fe, Co or Ni that is really a metal, as FeSe is, though a real gap may also be over twice as wide.", "r²SCAN can choose the wrong magnetic order, or give one to a crystal that really has none."], "structure": {"cell": {"a": 13.228, "b": 3.636, "c": 6.335, "beta": 117.88}, "sites": [["Fe", "2a", 0, 0, 0], ["Fe", "2a", 0.2581, 0, 0.3185], ["V", "2a", 0.5026, 0, 0.5976], ["Se", "2a", 0.1387, 0, 0.8535], ["Se", "2a", 0.3677, 0, 0.7668], ["Se", "2a", 0.6174, 0, 0.3325], ["Se", "2a", 0.8871, 0, 0.2816]], "relaxed_in": "r²SCAN", "starting_structure": "a calculated one from the Materials Project"}, "values": {"band_gap_eV": 0.74, "gap_type": "indirect", "least_direct_gap_eV": 0.78}, "ground_state": {"method": "r²SCAN", "program": "dft", "energy_above_hull_meV_per_atom": 66, "band_gap_eV": 0.09, "magnetic_order": "antiferromagnetic"}, "run_times": {"this_property": ["HSE06 single point with band energies, 3 runs (14 atoms, 36 k-points, spin-polarised): from 81 s (bands at 9 k-points) to 2.0 min (bands at 5 k-points) on 16 vCPUs (Intel Xeon), summing to 4.9 min.", "PBEsol+U single point, 6 runs (14 atoms, 15 k-points, spin-polarised): 12 to 51 s each on 4 vCPUs (Intel Xeon), summing to 3.0 min.", "PBEsol+U search for the lowest filling of the orbitals (14 atoms, 15 k-points, spin-polarised, light settings): 19 min on 4 vCPUs (Intel Xeon).", "Together these used 2.8 vCPU-hours."]}}